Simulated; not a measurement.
{"formula": "Cs3EuF6", "space_group": "R-3m", "property": "orbital make-up of the electronic states", "method": {"name": "r²SCAN, with Löwdin's projections of the states", "program": "our DFT code", "known_error": "In our tests on 61 crystals, our DFT code and VASP agreed within 0.05 eV on a centre and 1 point on a share nine times in ten, but another choice of orbitals often changes a share by 10 to 60% of itself, and typically moves a centre by 0.1 eV, or by 0.3 for an early metal's d and 0.7 for a metal's p."}, "notes": ["Our DFT code projects the states on free atoms' orbitals, made orthogonal by Löwdin's method, and our own script averages over energy, so counts and shares are approximate.", "A shell's centre is the mean energy of the middle 80% of its filled states, over all its element's atoms, and its marks are the means around their 10% and 90% points. Its count includes its share of the bonds, so a formally empty shell has one too.", "What a shell has below the lowest energy that is counted, as in the 2s bands of N, O and F, is left out, so its count can be short.", "Energies are from the valence-band top, and states are counted down to −12 eV, or −17 for Cs 5p. A shell may have gaps between its marks, so its centre is a mean and needn't be a level. Weight in a distant band can pull a mark far out, and the centre too.", "The shares of the highest filled and the lowest empty state are means over any states that are degenerate with them. Those within 0.3 eV can differ, since a flatter band nearby can outweigh that state.", "The rest of the states lies in shells that aren't named, such as most elements' outer s, or in no orbital, as between the atoms. Most metals' empty p shells aren't projected on, so their neighbours' counts and shares take in part of that weight.", "The empty d shell of Cs isn't projected on, so the other atoms' shares take in part of that weight.", "The d shell of Eu is wide enough to take in part of the neighbours' states, so its weight in the filled states can be too high.", "These states are calculated without spin–orbit coupling, which would split Cs 5p and Eu 4f.", "The remaining notes are on the crystal's structure and ground state.", "r²SCAN puts Eu's filled 4f levels too high, which narrows the gap of a compound of divalent Eu or closes it, and its volume can be 5% too small. It also binds trivalent Eu too weakly, by about 0.6 eV for each Eu atom beyond its usual error, in our test against measurement.", "Beside the open 4f shell of trivalent Ce, Eu or Yb, the gap in r²SCAN usually opens at the 4f levels, and was 4 to 8 times too narrow in our tests on five oxides.", "r²SCAN can choose the wrong magnetic order, or give one to a crystal that really has none."], "caution": "The crystal's structure or ground state is in some doubt; see the notes after the results.", "values": {"filled_shells": {"Cs 5p": {"electrons_per_atom": 5.9, "centre_eV": -6.62, "lower_mark_eV": -7.0, "upper_mark_eV": -5.6}, "Eu 5d": {"electrons_per_atom": 1.0, "centre_eV": -3.12, "lower_mark_eV": -5.4, "upper_mark_eV": -2.8}, "Eu 4f": {"electrons_per_atom": 6.1, "centre_eV": -0.6, "lower_mark_eV": -2.0, "upper_mark_eV": 0.0}, "F 2p": {"electrons_per_atom": 5.7, "centre_eV": -2.54, "lower_mark_eV": -3.2, "upper_mark_eV": -2.1}}, "shares_within_0.3_eV_of_the_valence_band_top_percent": {"Eu 4f": 90, "F 2p": 9, "the rest": 1}, "shares_within_0.3_eV_of_the_conduction_band_bottom_percent": {"Eu 4f": 90, "F 2p": 8, "the rest": 1}, "shares_of_the_highest_filled_state_percent": {"Eu 4f": 87, "F 2p": 12, "the rest": 2}, "shares_of_the_lowest_empty_state_percent": {"Eu 4f": 91, "F 2p": 7, "the rest": 1}, "other_spins_edge_below_the_valence_band_top_eV": 1.84, "other_spins_edge_above_the_conduction_band_bottom_eV": 3.67, "top_and_bottom_have_opposite_spins": false}, "structure": {"cell": {"a": 6.747, "c": 19.846}, "sites": [["Cs", "3a", 0, 0, 0], ["Cs", "6c", 0, 0, 0.2187], ["Eu", "3b", 0, 0, 0.5], ["F", "18h", 0.1608, 0.8392, 0.5603]], "relaxed_in": "r²SCAN", "starting_structure": "a guess, made by putting other elements into another crystal's structure, and relaxing or resizing it with learned potentials"}, "ground_state": {"method": "r²SCAN", "program": "our DFT code", "energy_above_hull_meV_per_atom": 20, "magnetic_order": "ferromagnetic", "kind_of_order_is_decided_in_this_method": false}, "notes_on_the_results": {"notes": ["The highest energy at which Cs 5p holds most of the states is −6.08 eV, and the next band begins 2.60 eV above that.", "The remaining notes are on the crystal's structure and ground state.", "The crystal's relaxation moved far from the starting structure.", "The crystal's relaxation began in space group Fm-3m with 10 atoms in the primitive cell, and didn't keep that symmetry.", "The crystal lies 20 meV per atom above another structure of this formula, one built by analogy in space group P2_1/c.", "Its Eu has a moment of about 6 μB, which marks it as trivalent, or nearly so. The real trivalent ion has no moment in its ground state, since its orbital moment, which is left out here, cancels its spin. r²SCAN also puts its one empty majority-spin 4f level at or just above the Fermi level, which closes any real gap or makes it far too narrow.", "The magnetic order is undecided, since the lowest states are too close to rank with confidence."]}, "run_times": {"this_property": ["Our DFT code, r²SCAN single point with density of states (10 atoms, 6×6×6 k-mesh, 11×11×11 k-mesh for the density of states, spin-polarised): 26 s on 16 vCPUs (AMD EPYC)."]}}